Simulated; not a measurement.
{"compound": "C15H30N3S6Sb", "formula": "C15H30N3S6Sb", "g_per_mol": 566.5, "smiles": "CCN(CC)C(=S)[S][Sb]([S]C(=S)N(CC)CC)[S]C(=S)N(CC)CC", "crystal": "The start is a measured structure (at 296 K, Que et al., 2009, doi:10.1107/S1600536809005303; COD 2221056). Some of its sites were disordered, and only one of each was kept. As it's used here, it's in P2_1/c and is made of molecules, with 4 C15H30N3S6Sb in a primitive cell.", "method": "Plane-wave PAW DFT in VASP 6.6.1, at 520 eV, without spin–orbit coupling. rev-vdW-DF2 relaxed the crystal, with its cell and in its starting symmetry unless a mode at Γ proved clearly unstable, and the free molecule. r²SCAN-D4, r²SCAN+rVV10 and, in all but the dearest crystals, PBE0-D4 are single points on those structures. The compound is taken to stay this crystal and to evaporate whole: melting, other crystal forms, the loss of a ligand and decomposition weren't calculated, so a value doesn't show that it can be sublimed. Each molecule is in a cube that keeps it over 9 Å from its images, with a dipole correction. The crystal's k-mesh is 2×2×1 for its energies, in a primitive cell of 12.3×13.3×14.7 Å, and repeats over at least 10.5 Å for its relaxation. PBE0's exact exchange is cut off at 7 Å in both phases. No larger or smaller molecule was tried in the vapour. Every method shares rev-vdW-DF2's harmonic vibrations. The crystal has no thermal expansion or disorder, which overstates the entropy of sublimation and the pressure. The gas is ideal, with one conformer and any mirror image. Above its melting point the real pressure is the liquid's, which is lower. The vibrations come from finite differences, of 0.007 Å in the gas and 0.007 Å in the crystal, in a cell of 220 atoms at one k-point, with Phonopy and no dipole–dipole correction. Imaginary modes count as real, and none as under 8 cm⁻¹. By our own approximation, each group that can turn has a weak further spring, so that its entropy tends to a free rotor's and doesn't grow without limit.", "known_errors": ["In a check against measurements, rev-vdW-DF2 met our marks for enthalpies and temperatures, but missed our mark for changes between like compounds. They're mostly halides, carbonyls, cyclopentadienyls and β-diketonates, with no amide or alkoxide. Some vibrations, single points and gases' shapes were redone after its first scores.", "On 69 measured crystals the enthalpy's mean error was 13% in rev-vdW-DF2, 13% in r²SCAN-D4, 19% in r²SCAN+rVV10 and 11% in PBE0-D4, with biases of +8%, +3%, +17% and +3%. Part of that is the measurements', as two of one compound differ by 13% on average, in the 39 that have several. In rev-vdW-DF2 the change between 92 like pairs was off by 14 kJ/mol (81% of its mean size), with the right sign in 40 of the 53 changes of 10 kJ/mol or more.", "On 29, the kelvins at which a measured pressure is reached were off by 8%, 12%, 8% and 12%, in that order of methods, and the pressures by a mean 1.0, 1.6, 1.0 and 1.7 powers of ten. For the 16 metal-organics, hypothetical packings included, log10 of the calculated pressure over the measured one averaged +1.2, +1.9, +0.1 and +2.4, and 9 M(acac)3's entropies of sublimation were 12 to 20% too high, which r²SCAN+rVV10's high enthalpies offset.", "Hypothetical packings were off by 24% in 25 enthalpies and 15% in 6 temperatures, in rev-vdW-DF2. The worst temperature, ZrBr4's, was off by -44%.", "A second DFT program, our DFT code, repeated 44 early crystals' static energies on the same structures. It differed by a mean 1.5% in r²SCAN+rVV10, but was always lower in rev-vdW-DF2: by 4 to 7% for compounds with carbon, and by up to 18% for halides.", "In small crystals, 680 eV (six tested) or finer grids (five) moved the static energies by 0.6% at most. Another 3 Å on the least vacuum and the mesh's least repeat (eleven) moved them by up to 0.3%, or 2% in SbI3. A larger cell for the vibrations moved six crystals' entropies by up to 1.6%, and their lowest optical modes by up to 7%, but in 39 whose first cell had forces of over 0.04 eV/Å it moved the entropy by up to 6%, and in 17 of those a low mode by 10 to 58%. ", "For a random 30 early molecules of over 35 atoms, a longer search of the gas's shapes, from another seed, gained at most 0.6 kJ/mol (0.3% of the static energy). "], "spin": {"net_unpaired_electrons": "0", "about": "No other spin of the crystal's own molecule was calculated."}, "sublimation": [{"change": "C15H30N3S6Sb, crystal → C15H30N3S6Sb, gas", "static_energy_kJ_per_mol": {"rev-vdW-DF2": 206.4, "r²SCAN-D4": 177.4, "r²SCAN+rVV10": 199.2, "PBE0-D4": 180.8, "range": "29.0 kJ/mol, 15% of their mean size"}, "enthalpy_at_298_K_kJ_per_mol": {"rev-vdW-DF2": 203.5, "r²SCAN-D4": 174.6, "r²SCAN+rVV10": 196.4, "PBE0-D4": 178.0, "range": "28.9 kJ/mol, 15% of their mean size"}, "entropy_at_298_K_and_1_bar_J_per_mol_K": 291, "zero_point_change_kJ_per_mol": -2.4}], "vapour_pressure_over_the_crystal": {"°C": [25, 275, 325, 375], "log10_Pa": {"r²SCAN-D4": [-10.4, 3.4, 4.8, 5.9], "r²SCAN+rVV10": [-14.2, 1.4, 2.9, 4.2], "PBE0-D4": [-11.0, 3.1, 4.5, 5.7]}, "K_at_which_it_is_133_Pa_(1_Torr)": {"rev-vdW-DF2": 593, "r²SCAN-D4": 507, "r²SCAN+rVV10": 572, "PBE0-D4": 517, "range": "86 K, 16% of their mean size"}}, "parts_of_the_first_static_energy_kJ_per_mol": {"parting_the_rigid_molecules_in_rev-vdW-DF2": 220.9, "their_relaxing_in_the_gas_in_rev-vdW-DF2": -14.5, "the_D4_term_of_r²SCAN-D4": 110.8, "the_D4_term_of_PBE0-D4": 189.8}, "in_rev-vdW-DF2": {"mean_bonds_Å": {"measured": {"Sb–S": 2.58}, "relaxed_crystal": {"Sb–S": 2.661}, "gas": {"Sb–S": 2.634}}, "crystal": {"density_g_per_cm3": 1.583, "short_contacts_between_molecules_Å": {"Sb···S": 3.2, "Sb···Sb": 4.1, "Sb···C": 3.53}, "lowest_optical_modes_at_Γ_cm-1": "19 23 26 26 28 31 34 35 35 37 38 38", "space_group": "P2_1/c", "hall_symbol": "-P 2ybc", "cell_Å_and_degrees": [12.293, 13.317, 14.713, 90.0, 99.182, 90.0], "fractional_sites": "Sb 0.1646 0.4869 0.0501; S 0.2524 0.6782 0.9979; S 0.0583 0.5127 0.8631; S 0.2865 0.5465 0.2216; S 0.3361 0.4708 0.9736; S 0.0866 0.3158 0.9597; S 0.2403 0.3350 0.1640; N 0.3871 0.6291 0.8786; N 0.0032 0.3361 0.7819; N 0.3171 0.3885 0.3367; C 0.3301 0.5985 0.9441; C 0.0453 0.3837 0.8599; C 0.2843 0.4217 0.2502; C 0.4910 0.7871 0.9075; C 0.3801 0.5212 0.7404; C 0.8809 0.1946 0.8095; C 0.0542 0.3988 0.6351; C 0.4392 0.2397 0.3381; C 0.2627 0.4643 0.4773; C 0.3913 0.7351 0.8523; C 0.4499 0.5602 0.8284; C 0.9884 0.2264 0.7783; C 0.9646 0.3901 0.6954; C 0.3298 0.2807 0.3589; C 0.3498 0.4573 0.4142; H 0.4812 0.7901 0.9805; H 0.4983 0.8641 0.8821; H 0.5680 0.7468 0.9017; H 0.3098 0.4770 0.7564; H 0.4309 0.4726 0.7034; H 0.3479 0.5835 0.6944; H 0.8824 0.2117 0.8829; H 0.8688 0.1134 0.7985; H 0.8104 0.2341 0.7693; H 0.1261 0.4399 0.6713; H 0.0221 0.4398 0.5713; H 0.0817 0.3243 0.6156; H 0.4376 0.2345 0.2634; H 0.4542 0.1643 0.3680; H 0.5090 0.2878 0.3678; H 0.1841 0.4914 0.4385; H 0.2477 0.3913 0.5083; H 0.2896 0.5179 0.5335; H 0.3144 0.7715 0.8638; H 0.3944 0.7377 0.7779; H 0.4827 0.4985 0.8743; H 0.5222 0.6019 0.8131; H 0.0598 0.1912 0.8215; H 0.9901 0.2033 0.7068; H 0.9355 0.4646 0.7132; H 0.8931 0.3482 0.6594; H 0.2599 0.2392 0.3201; H 0.3237 0.2723 0.4323; H 0.3636 0.5314 0.3854; H 0.4291 0.4306 0.4527"}, "gas": {"C15H30N3S6Sb": {"search": "The learned potential OrbMol-v2 relaxed 40 shaken starts, with any groups turned, and no other isomer tried. DFT relaxed the shape that it has in the crystal's start, and the potential's lowest. The first ended lower, by 0.4 kJ/mol.", "dipole_D": 3.79, "symmetry_within_0.3_Å": {"symmetry_number": 1, "is_chiral": true}, "lowest_modes_cm-1": "11 15 25 33 36 38 43 67 74 76 78 80", "structure_Å": "Sb 0.875 0.148 0.373; S -0.824 2.109 1.683; S -0.073 -1.182 2.676; S 1.067 2.438 -1.259; S -1.510 0.058 -0.365; S 0.830 -2.547 0.192; S 1.548 -0.343 -2.198; N -3.282 1.728 0.700; N 0.075 -3.836 2.402; N 1.937 1.819 -3.709; C -1.983 1.363 0.700; C 0.262 -2.627 1.827; C 1.558 1.362 -2.496; C -3.688 4.169 0.885; C -4.927 -0.132 0.561; C 1.751 -5.595 1.870; C -1.932 -4.011 3.856; C 1.193 0.478 -5.665; C 3.271 3.916 -3.707; C -3.769 2.806 1.568; C -4.283 1.063 -0.141; C 0.321 -5.092 1.685; C -0.407 -3.964 3.782; C 2.362 0.919 -4.788; C 1.935 3.251 -4.029; H -2.644 4.407 0.636; H -4.073 4.953 1.555; H -4.283 4.189 -0.041; H -4.166 -0.886 0.810; H -5.678 -0.598 -0.095; H -5.429 0.177 1.490; H 2.465 -4.865 1.464; H 1.889 -6.550 1.341; H 1.982 -5.758 2.934; H -2.357 -3.078 3.460; H -2.258 -4.127 4.900; H -2.334 -4.856 3.276; H 0.458 -0.080 -5.067; H 1.551 -0.176 -6.475; H 0.688 1.343 -6.123; H 3.482 3.841 -2.631; H 4.096 3.445 -4.263; H 3.240 4.982 -3.981; H -3.168 2.799 2.488; H -4.809 2.562 1.838; H -3.800 0.750 -1.079; H -5.041 1.818 -0.404; H 0.105 -4.928 0.619; H -0.405 -5.830 2.064; H -0.020 -3.112 4.359; H 0.035 -4.884 4.197; H 2.855 0.047 -4.335; H 3.117 1.458 -5.383; H 1.122 3.726 -3.460; H 1.699 3.345 -5.102"}}}, "doubts": ["Some of these results are doubtful; see the notes after them."], "notes_on_the_results": {"doubts": ["Free C15H30N3S6Sb has 1 mode under 15 cm⁻¹ in size. Unless it's only a group's turning, such a mode swings too far in the harmonic model, and each may overstate the pressure two to four times."]}, "run_times": ["r²SCAN single point on a molecule, to choose its spin, in VASP (55 atoms): 106 s on 16 vCPUs (AMD EPYC).", "rev-vdW-DF2 relaxation of a crystal and its cell in VASP (220 atoms): 944 s on 32 vCPUs (AMD EPYC).", "rev-vdW-DF2 force constants of a crystal by finite differences in VASP, 10 runs (220 atoms): 2,340 to 3,092 s each on 32 vCPUs (AMD EPYC, Intel Xeon).", "phonons and free energies from the force constants, in Phonopy (220 atoms): 9 s on 4 vCPUs (AMD EPYC).", "single points on a crystal, up to r²SCAN+rVV10, in VASP (220 atoms): 624 s on 32 vCPUs (Intel Xeon).", "single points on a crystal, up to PBE0, in VASP (220 atoms): 4,264 s on 32 vCPUs (AMD EPYC).", "rev-vdW-DF2 single point on a molecule in its crystal's shape, in VASP (55 atoms): 246 s on 16 vCPUs (AMD EPYC).", "a search of a molecule's shapes, with the learned potential OrbMol-v2 (55 atoms): 252 s on 8 vCPUs (AMD EPYC).", "rev-vdW-DF2 relaxation of a molecule in VASP, 2 runs (55 atoms): 1,221 to 1,821 s each on 16 vCPUs (AMD EPYC).", "rev-vdW-DF2 force constants of a molecule by finite differences in VASP, 10 runs (55 atoms): 3,532 to 5,793 s each on 16 vCPUs (AMD EPYC, Intel Xeon).", "single points on a molecule, up to r²SCAN+rVV10, in VASP (55 atoms): 831 s on 16 vCPUs (AMD EPYC).", "single points on a molecule, up to PBE0, in VASP (55 atoms): 822 s on 16 vCPUs (AMD EPYC)."]}